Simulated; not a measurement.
{"fragment": "SiBr2N(CH3)2", "formula": "SiC2H6NBr2", "face": "C54-TiSi₂(131)", "about": "Part of a network of reactions for the thermal atomic layer deposition of TiSi2 on itself. The slab was cut from the crystal at rev-vdW-DF2's lattice (a = 4.805, b = 8.267, c = 8.541 Å), and is 7.5 Å thick, with its lowest 50% of atoms held and Si and Ti outermost. In rev-vdW-DF2 its surface energy is 10% above that of the lowest face that was tried, (111), at chemical potentials midway between those of the film's equilibria with its two neighbouring solids. In rev-vdW-DF2's tests of this slab with Cl, CO and an adatom, a finer k-mesh than the energies' moved an energy of adsorption by up to 0.01 eV (0.8%), a wider cell (where the site was the same) by 0.008 eV (0.5%), and more held layers by 0.01 eV (0.7%), where the percentages are of those energies' mean size. By rev-vdW-DF2's static energies this ending would take up more Si even at the film's Si-poor limit, so a lone fragment here binds to a face that would probably be partly covered. The film is taken to be this form of the crystal, though it may grow in another, or be amorphous.", "method": "Plane-wave PAW DFT. rev-vdW-DF2 made the structures and vibrations, from starts that learned potentials proposed, and r²SCAN+rVV10, optB88-vdW and RPBE are single points on those structures. optB88-vdW is close kin to rev-vdW-DF2, so their agreement shows little, and RPBE has no dispersion, so it binds large fragments too weakly. A star marks what is adsorbed. Each fragment is alone in its cell on a clean face, where a film that grows is crowded and rough. Energies are electronic, with no zero-point energy unless they say so. The slab is Ti24Si48, with its lowest 36 atoms held, in a cell of 1.11 nm² by 25 Å, with a dipole correction. Its k-mesh is 2×2 shifted for structures and 3×3 shifted for energies, which are extrapolated from a Gaussian smearing of 0.2 eV. Each energy had a search for lower electronic states. rev-vdW-DF2's also tested for a magnet, and the other methods have spin only where it found one. Free molecules and solids were relaxed in rev-vdW-DF2 too, in cells and meshes of their own, and each method has one cutoff for them and the slab. Atoms count as bonded within 1.22 times the sum of their covalent radii plus 0.1 Å, and hollows of different stacking aren't told apart. Wavenumbers are with the slab held still, so by the reduced mass the stretch of a bond to one of its atoms is too low, by up to about half where that atom is much the lighter.", "search": "The learned potential PET-MAD relaxed 112 starts, which were made by docking it at random sites. It then tried 96 changes to the lowest. Another learned potential relaxed 144 more starts. DFT relaxed 4 of the proposed structures.", "known_errors": ["Against 9 binding energies of H, O and small molecules on Ru, Rh and Ir, derived from measurements, the mean absolute error was 0.33 eV (29% of the mean size) in rev-vdW-DF2, 0.49 (43%) in r²SCAN+rVV10, 0.33 (29%) in optB88-vdW and 0.29 (25%) in RPBE. In rev-vdW-DF2, all of them were too strong. RPBE's error is mostly that of NH₃ and two alkanes, which it binds too weakly or not at all. In rev-vdW-DF2, 7 differences between them of over 0.2 eV (0.61 on average) were 25% off, and 100% had the right sign. So rev-vdW-DF2 missed our pass mark (0.2 eV and 25%, with differences under 50% off and 85% right in sign). Trends between faces are barely tested. No measured case had a halogen, a precursor or a large ligand, or was on Mo or a compound.", "A random 75 early fragments were searched again, about three times as hard and from another seed. In rev-vdW-DF2 that found a state over 0.1 eV lower (3% of a mean formation energy) in 6 of them, by at most 0.8 eV. The larger ones among them had had about 50 to 65 starts on PET-MAD, where later ones have 112."], "first_starts_that_became_something_else_on_PET-MAD": {"SiBrN(CH3)2* + Br*": 54, "SiN(CH3)2* + 2 Br*": 23}, "formation_energy_eV": {"reaction": "2 CH4(g) + NH3(g) + SiH4(g) + 2 HBr(g) → SiBr2N(CH3)2* + 5.5 H2(g)", "rev-vdW-DF2": -2.63, "r²SCAN+rVV10": -2.4, "optB88-vdW": -2.74, "RPBE": -0.57, "range": "2.17 eV, 104% of their mean size (0.34 eV without RPBE)", "signs": "agree"}, "in_rev-vdW-DF2": {"bonded": "Si to 1 Si and 1 Ti; Br to 1 Ti (×2)", "bonds_to_the_slab_Å": {"Si10–Ti(s)": [2.53], "Si10–Si(s)": [2.77], "Br11–Ti(s)": [2.46], "Br12–Ti(s)": [2.67]}, "own_bonds_Å": {"C1–N5": 1.46, "N5–C6": 1.46, "N5–Si10": 1.71, "Si10–Br12": 2.53}, "bader_charge_e": -0.77, "bader_charges_e": {"C1": 0.33, "N5": -1.45, "C6": 0.35, "Si10": 1.08, "Br11": -0.56, "Br12": -0.58}, "work_function_eV": {"clean": 4.38, "with_it": 4.21}, "d_band_centre_of_the_bonded_atoms_when_clean_eV": 1.04, "largest_move_of_a_slab_atom_Å": 0.15, "wavenumbers_cm-1": "37 45 50 61 68 76 99 122 123 140 159 177 195 216 297 327 390 664 967 1047 1071 1120 1140 1265 1393 1417 1420 1433 1439 1461 2894 2907 2942 2950 3003 3052", "poses_and_their_eV_above_it_on_the_structures_mesh": [["Si to 1 Si and 1 Ti; Br to 1 Ti (×2)", 0.0], ["N to 1 Ti; Si to 1 Si and 1 Ti; Br to 1 Ti", 0.25], ["N to 1 Ti; Si to 1 Si and 1 Ti; Br to 1 Ti", 0.53]], "structure_Å": "C1 0.00 0.00 3.39; H2 0.03 -0.91 4.01; H3 0.37 -0.25 2.39; H4 0.68 0.75 3.83; N5 -1.37 0.52 3.32; C6 -1.89 0.88 4.63; H7 -1.90 0.00 5.29; H8 -2.90 1.28 4.56; H9 -1.24 1.65 5.10; Si10 -2.00 0.92 1.78; Br11 -1.97 3.86 2.52; Br12 -4.45 1.00 2.40; Ti(s) -1.07 0.67 -0.55; Si(s) -3.11 -0.77 -0.10; Ti(s) -1.93 3.62 0.07; Ti(s) -5.55 0.41 0.04"}, "doubts": ["Some of these results are doubtful; see the notes after them."], "notes_on_the_results": {"doubts": ["It is 0.25 eV higher in rev-vdW-DF2 in the lowest pose found with no bond past the usual limit.", "In DFT 1 of its 4 starts didn't stay whole, and the lowest of those became SiBrN(CH3)2* + Br*, so this minimum may be a high and short-lived one, whose energy is no guide to how strongly the face binds it."]}, "run_times": ["a search for a fragment's poses with the learned potential PET-MAD (84 atoms): 845 s on 16 vCPUs (AMD EPYC).", "relaxations with a learned potential, and not DFT (84 atoms): 35 s on one shared H100.", "rev-vdW-DF2 relaxation of a slab, 5 runs (72 to 84 atoms): 31 to 163 s each on 16 vCPUs (AMD EPYC, Intel Xeon).", "rev-vdW-DF2 single point on a slab, with a search for lower electronic states, 3 runs (72 to 84 atoms): 14 to 400 s each on 16 vCPUs (AMD EPYC, Intel Xeon).", "r²SCAN+rVV10 single point on a slab, with a search for lower electronic states, 2 runs (72 to 84 atoms): 104 to 148 s each on 16 vCPUs (AMD EPYC).", "optB88-vdW single point on a slab, with a search for lower electronic states, 2 runs (72 to 84 atoms): 31 to 83 s each on 16 vCPUs (AMD EPYC, Intel Xeon).", "RPBE single point on a slab, with a search for lower electronic states, 2 runs (72 to 84 atoms): 30 to 40 s each on 16 vCPUs (AMD EPYC, Intel Xeon).", "rev-vdW-DF2 force constants of an adsorbate by finite differences in the DFT code, 2 runs (84 atoms): 416 to 824 s each on 16 vCPUs (AMD EPYC, Intel Xeon)."]}